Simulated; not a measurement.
{"material": "amorphous Al₅₃Y₂₄Hf₂₃ oxide", "family": "amorphous high-κ oxides", "design": {"base": "Al", "second": "Hf", "second_percent": 23, "third": "Y", "third_percent": 24, "fourth": null, "fourth_percent": 0, "nitrogen": 0}, "nominal_atomic_percent": {"Al": 20.27, "Hf": 8.8, "O": 61.76, "Y": 9.18}, "method": "One cell of this glass, which learned potentials quenched from the melt and DFT then relaxed. One cell's values scatter about the glass's. Springs kept the hot anions from pairing. So fast a quench leaves more disorder than a real glass has, and the composition may really crystallise or unmix. VASP then calculated the cells in r²SCAN+rVV10 at one k-point, without spin. A cell counts as relaxed if no force is over 0.15 eV/Å. A learned potential proposes how the ions follow a strain or a field, and directions in which it slides are pinned. That can leave one cell's modulus a fifth too high. The moduli are Voigt's averages, an upper bound. Neighbours are counted within 1.32 times the cation's usual distance to its three nearest anions, and their means are over the cations. The mean bond length averages each kind of bond's median. The formation energy is from the elements' crystals and molecules, whose runs had their own cutoff and k-meshes, with no correction. The electrons' responses are plain r²SCAN's. The spectrum is of independent electrons on a finer mesh, with the empty bands raised by HSE06's shift. Tauc's line is fitted where α is 30,000 to 200,000 per cm, and no gap is given where it ends well below the cells' lowest transitions. The index is at 633 nm, from ε∞ in a finite field, with that spectrum's dispersion.", "check_against_measurements": {"summary": "Against measurements on dense films and bulk glasses of oxides and oxynitrides, this method's mean error, and its root-mean-square error in a change, were: density 1% low and 5% (45 cases); Young's modulus 18% low and 21% (29 cases); index 1% high and 3% (34 cases); dielectric constant κ 3% low and 37% (76 cases); Tauc gap 13% low and 23% (31 cases, and 1 with no value). Over amorphous materials of all sorts, they were 1% high and 2% for 50 bond lengths, and 1% high and 13% for 53 coordination numbers. No formation energy or thermal conductivity was compared.", "properties": {"density": {"bar": "met", "least_change_taken_as_resolved": "12%"}, "Young's modulus": {"bar": "missed, with an error in a change of 21% (23% among films), against a bar of 11% and 64% for predicting no change", "least_change_taken_as_resolved": "26%"}, "refractive index": {"bar": "missed, with an error in a change of 4.1% among films, against a bar of 3.5% and 19% for predicting no change", "least_change_taken_as_resolved": "7%"}, "dielectric constant κ": {"bar": "missed, with an error in a change of 37% (45% among films), against a bar of 15% and 90% for predicting no change", "least_change_taken_as_resolved": "57%"}, "Tauc gap": {"bar": "missed, with an error in a change of 23%, against a bar of 9% and 39% for predicting no change", "least_change_taken_as_resolved": "26%"}, "mean bond length": {"bar": "missed, with an error in a change of 2.7% among films, against a bar of 2% and 22% for predicting no change", "least_change_taken_as_resolved": "4%"}, "mean coordination number": {"bar": "missed, with an error in a change of 13% (15% among films), against a bar of 10% and 69% for predicting no change", "least_change_taken_as_resolved": "17%"}}}, "atoms_in_the_cell": {"Al": 21, "Hf": 9, "O": 63, "Y": 9}, "density_g_per_cm3": 5.381, "youngs_modulus_gpa": 132.097, "mean_coordination": 5.256, "mean_bond_length_angstrom": 2.018, "formation_energy_ev_per_atom": -3.507, "static_dielectric_constant": 13.157, "refractive_index": 1.864, "tauc_gap_ev": 5.79, "bulk_modulus_gpa": 107.806, "shear_modulus_gpa": 50.972, "electronic_dielectric_constant": 3.396, "hse06_gap_between_levels_at_gamma_ev": 5.668, "failures": [], "structure_from_the_learned_potential": {"cubic_cell_side_angstrom": 10.74, "positions_angstrom": {"Al": [[9.925, 1.635, 2.185], [5.69, 4.106, 3.155], [3.971, 3.083, 1.052], [1.434, 3.185, 8.56], [3.171, 9.987, 8.129], [7.443, 6.524, 7.561], [1.25, 3.726, 0.71], [10.371, 2.575, 5.333], [4.436, 0.404, 5.491], [0.619, 4.287, 3.264], [3.195, 2.855, 4.209], [1.563, 7.539, 8.961], [7.431, 9.617, 4.065], [8.045, 9.53, 6.972], [10.679, 7.739, 6.508], [5.785, 0.122, 1.693], [5.23, 4.531, 6.219], [9.599, 7.455, 3.829], [4.843, 8.657, 3.619], [2.123, 6.211, 0.678], [2.26, 0.848, 10.292]], "Hf": [[2.021, 7.546, 3.648], [8.107, 0.493, 9.991], [10.659, 0.156, 8.036], [7.922, 3.117, 7.966], [2.113, 5.086, 6.276], [7.328, 3.344, 0.506], [7.18, 8.194, 9.87], [2.716, 0.313, 2.334], [7.104, 6.779, 1.926]], "O": [[5.66, 1.462, 6.162], [6.196, 3.826, 4.817], [3.191, 3.371, 8.578], [2.971, 6.866, 9.841], [1.477, 2.882, 4.052], [4.274, 8.699, 8.352], [6.782, 1.945, 9.43], [6.592, 10.189, 0.264], [7.199, 8.08, 6.646], [8.59, 1.558, 0.952], [2.985, 4.575, 0.417], [10.717, 3.141, 1.839], [8.508, 6.24, 3.255], [2.805, 7.468, 1.707], [0.884, 3.663, 6.94], [7.823, 10.51, 5.553], [3.704, 0.321, 9.467], [6.128, 6.684, 8.773], [8.705, 3.62, 9.711], [1.202, 1.454, 9.018], [4.521, 1.321, 1.384], [0.21, 1.025, 6.178], [3.853, 5.765, 7.107], [0.969, 8.394, 5.273], [5.118, 9.603, 5.089], [3.349, 0.366, 6.848], [6.953, 3.079, 2.48], [2.296, 2.164, 0.776], [1.024, 6.686, 7.5], [2.177, 9.644, 3.535], [7.838, 5.284, 0.649], [3.891, 7.442, 4.451], [7.442, 9.819, 8.617], [0.197, 7.682, 2.714], [5.778, 7.569, 0.477], [1.069, 5.233, 1.78], [5.684, 5.705, 2.62], [5.882, 3.78, 7.736], [8.436, 5.039, 7.48], [9.016, 1.263, 8.225], [9.843, 9.245, 7.066], [8.631, 7.224, 8.803], [3.618, 1.154, 4.104], [5.374, 3.682, 0.101], [0.665, 4.144, 9.832], [10.101, 4.147, 4.458], [9.091, 9.137, 3.71], [9.951, 10.287, 9.965], [0.364, 0.276, 2.222], [9.556, 6.869, 5.517], [6.792, 0.23, 3.109], [4.444, 9.69, 2.184], [3.645, 3.81, 5.605], [9.557, 1.55, 3.928], [1.613, 5.64, 4.436], [8.519, 7.983, 0.655], [0.599, 7.164, 10.443], [6.534, 8.276, 3.32], [4.041, 3.527, 2.809], [2.142, 10.123, 0.557], [1.557, 9.299, 8.482], [6.326, 5.926, 6.15], [8.655, 2.837, 6.071]], "Y": [[3.978, 8.67, 0.098], [9.557, 5.64, 9.969], [10.578, 8.982, 0.929], [8.283, 5.046, 5.161], [7.302, 1.801, 4.599], [4.467, 5.173, 9.326], [0.107, 10.342, 4.435], [4.782, 1.859, 8.16], [5.007, 7.708, 6.529]]}}, "structure_relaxed_by_dft": {"cubic_cell_side_angstrom": 10.71, "positions_angstrom": {"Al": [[9.891, 1.632, 2.185], [5.661, 4.103, 3.149], [3.95, 3.077, 1.046], [1.422, 3.166, 8.524], [3.163, 9.964, 8.108], [7.448, 6.523, 7.521], [1.24, 3.721, 0.708], [10.367, 2.585, 5.338], [4.438, 0.406, 5.486], [0.618, 4.274, 3.256], [3.18, 2.844, 4.206], [1.551, 7.516, 8.949], [7.426, 9.591, 4.034], [8.025, 9.519, 6.944], [10.638, 7.708, 6.498], [5.761, 0.124, 1.679], [5.202, 4.529, 6.213], [9.57, 7.416, 3.813], [4.836, 8.63, 3.605], [2.116, 6.201, 0.675], [2.239, 0.842, 10.277]], "Hf": [[2.023, 7.519, 3.638], [8.085, 0.492, 9.96], [10.631, 0.146, 8.02], [7.89, 3.097, 7.948], [2.106, 5.065, 6.28], [7.311, 3.329, 0.508], [7.157, 8.182, 9.834], [2.698, 0.32, 2.341], [7.081, 6.755, 1.898]], "O": [[5.669, 1.452, 6.174], [6.155, 3.813, 4.81], [3.168, 3.395, 8.526], [2.963, 6.85, 9.812], [1.463, 2.846, 4.035], [4.271, 8.683, 8.339], [6.751, 1.948, 9.419], [6.552, 10.153, 0.244], [7.189, 8.07, 6.599], [8.557, 1.537, 0.963], [2.977, 4.565, 0.411], [10.667, 3.144, 1.825], [8.478, 6.204, 3.234], [2.795, 7.467, 1.696], [0.854, 3.627, 6.9], [7.83, 10.488, 5.516], [3.682, 0.329, 9.445], [6.132, 6.674, 8.73], [8.707, 3.554, 9.694], [1.194, 1.449, 8.996], [4.495, 1.316, 1.365], [0.212, 1.026, 6.179], [3.857, 5.758, 7.071], [0.965, 8.352, 5.265], [5.114, 9.578, 5.071], [3.334, 0.371, 6.827], [6.939, 3.086, 2.481], [2.274, 2.162, 0.779], [1.008, 6.651, 7.494], [2.173, 9.609, 3.537], [7.821, 5.274, 0.607], [3.889, 7.412, 4.436], [7.406, 9.804, 8.579], [0.202, 7.618, 2.706], [5.749, 7.531, 0.458], [1.094, 5.217, 1.795], [5.646, 5.699, 2.612], [5.865, 3.782, 7.728], [8.437, 5.026, 7.515], [8.976, 1.243, 8.193], [9.818, 9.221, 7.039], [8.627, 7.248, 8.754], [3.627, 1.149, 4.097], [5.356, 3.673, 0.105], [0.668, 4.137, 9.79], [10.075, 4.143, 4.449], [9.08, 9.103, 3.663], [9.922, 10.254, 9.943], [0.371, 0.285, 2.23], [9.513, 6.847, 5.505], [6.782, 0.232, 3.083], [4.43, 9.668, 2.184], [3.623, 3.781, 5.611], [9.531, 1.553, 3.926], [1.622, 5.61, 4.446], [8.474, 7.988, 0.668], [0.593, 7.127, 10.423], [6.524, 8.252, 3.295], [4.022, 3.508, 2.804], [2.126, 10.089, 0.561], [1.55, 9.27, 8.463], [6.332, 5.901, 6.142], [8.635, 2.838, 6.062]], "Y": [[3.964, 8.667, 0.099], [9.524, 5.588, 9.853], [10.542, 8.948, 0.951], [8.251, 5.026, 5.135], [7.289, 1.8, 4.583], [4.476, 5.184, 9.308], [0.098, 10.318, 4.445], [4.764, 1.867, 8.151], [5.009, 7.693, 6.513]]}}, "run_times": ["melt and quench on the learned potential PET-MAD-S 1.6 (with VASP's single points, to correct its pressure), 6 runs (102 atoms): 3,883 to 7,679 s each on 4 vCPUs (AMD EPYC, Intel Xeon).", "r²SCAN+rVV10 relaxation in VASP, 6 runs (102 atoms): 273 to 549 s each on 16 vCPUs (AMD EPYC, Intel Xeon).", "r²SCAN response to a field in VASP, 4 runs (102 atoms): 804 to 1,636 s each on 16 vCPUs (AMD EPYC).", "r²SCAN+rVV10 force constants in VASP, 4 runs (102 atoms): 471 to 1,044 s each on 16 vCPUs (AMD EPYC, Intel Xeon).", "r²SCAN+rVV10 elastic constants in VASP, 6 runs (102 atoms): 688 to 1,534 s each on 16 vCPUs (AMD EPYC, Intel Xeon).", "HSE06 levels in VASP, 4 runs (102 atoms): 142 to 356 s each on 16 vCPUs (AMD EPYC).", "r²SCAN optical spectrum in VASP, 4 runs (102 atoms): 452 to 703 s each on 16 vCPUs (AMD EPYC, Intel Xeon)."]}